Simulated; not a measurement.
{"step": "Ru(cyclo[C(CH2CH2)CHCHCHCH])* → Ru* + cyclo[C(CH2CH2)CHCHCHCH]*", "face": "RuAl(110)", "about": "Part of a network of reactions for the thermal atomic layer deposition of RuAl on itself. The slab was cut from the crystal at rev-vdW-DF2's lattice (a = 2.993 Å), and is 6.3 Å thick, with its lowest 50% of atoms held and Al and Ru outermost. In rev-vdW-DF2 its surface energy is 42% above that of the lowest face that was tried, (100), at chemical potentials midway between those of the film's equilibria with its two neighbouring solids. In rev-vdW-DF2's tests of this slab with Cl, CO and an adatom, a finer k-mesh than the energies' moved an energy of adsorption by up to 0.007 eV (0.4%), a wider cell (where the site was the same) by 0.01 eV (0.6%), and more held layers by 0.05 eV (2.7%), where the percentages are of those energies' mean size. The clean slab has no moment in rev-vdW-DF2, but r²SCAN+rVV10 has a magnetic state that is 1 meV an atom lower, which isn't used.", "method": "Plane-wave PAW DFT in our DFT code. rev-vdW-DF2 made the structures and vibrations, from starts that learned potentials proposed, and r²SCAN+rVV10, optB88-vdW and RPBE are single points on those structures. optB88-vdW is close kin to rev-vdW-DF2, so their agreement shows little, and RPBE has no dispersion, so it binds large fragments too weakly. A star marks what is adsorbed. Each fragment is alone in its cell on a clean face, where a film that grows is crowded and rough. Energies are electronic, with no zero-point energy unless they say so. The slab is Al32Ru32, with its lowest 32 atoms held, in a cell of 1.01 nm² by 25 Å, with a dipole correction. Its k-mesh is 2×2 shifted for structures and 3×3 for energies, which are extrapolated from a Gaussian smearing of 0.2 eV. Each energy had a search for lower electronic states. rev-vdW-DF2's also tested for a magnet, and the other methods have spin only where it found one. Wavenumbers are with the slab held still, so by the reduced mass the stretch of a bond to one of its atoms is too low, by up to about half where that atom is much the lighter. Reactants and products are each at their lowest found, and apart, from runs that aren't among those timed here. Atoms count as bonded within 1.22 times the sum of their covalent radii plus 0.1 Å, and hollows of different stacking aren't told apart.", "search": "The learned potential PET-MAD began 64 scans, and refined the lowest, which it also tried at 24 other places. Another learned potential climbed from 32 copies of the lowest tops. DFT tried 1 of the lowest paths, and a lower one may exist. Moves between sites and conformers are taken to be faster than the step. One calculator jumped between all these structures, which is the likely cause of any warning on its trajectory's energy.", "known_errors": ["Against 15 barriers of small molecules on Ru, Rh, Ir and NiAl, derived from measurements (three are those of functionals that match molecular beams, one of them RPBE), the mean absolute error was 0.41 eV (46% of the mean size) in rev-vdW-DF2, 0.50 (55%) in r²SCAN+rVV10, 0.35 (39%) in optB88-vdW and 0.16 (18%) in RPBE. On average rev-vdW-DF2 put the 7 from the gas 0.56 eV (77%) too low, the 5 splittings on the surface 0.29 eV (31%) too low and the 3 recombinations 0.28 eV (22%) too high. In rev-vdW-DF2, 29 differences between them of over 0.2 eV (0.87 on average) were 58% off, and 86% had the right sign. So rev-vdW-DF2 missed our pass mark (0.2 eV and 25%, with differences under 50% off and 85% right in sign). RPBE met it. Trends between faces are barely tested. No measured case had a halogen, a precursor or a large ligand, or was on Mo or a silicide.", "In all 26 whole reactions that were checked against tabulated enthalpies (of metal halides, carbonyls and RuO₄), all four methods put the way from the gaseous precursor to the film too far uphill, by a mean 1.6 to 1.9 eV a molecule (47% to 57% of the mean size). Their spread doesn't show this error, and how it's shared among the steps is unknown.", "A random 162 steps were searched again on PET-MAD alone, about three times as hard and from another seed. In rev-vdW-DF2 its top was over 0.1 eV lower (about 14% of a typical barrier) in 24, and that much higher in 11. Only 10 of the lower ones were converged saddles that lead to the products, and those were at most 0.5 eV lower.", "As a test of the program alone, VASP made r²SCAN+rVV10 single points on the same structures for 1099 steps of smaller fragments without spin. Its barriers differed from our DFT code's by a mean 0.004 eV (0.6% of their mean size), and by at most 0.03."], "outcome": "The top is a saddle that was converged on DFT's forces, with a negative curvature along its mode. DFT relaxations from its two sides gave the structures before and after it. Those could stop at 0.05 eV/Å, so either may be a shelf and no true minimum. It's the highest point of a path of several stages, not all of which DFT followed.", "top_above_the_reactants_eV": {"rev-vdW-DF2": 1.47, "r²SCAN+rVV10": 1.71, "optB88-vdW": 1.33, "RPBE": 1.65, "range": "0.38 eV, 25% of their mean size (0.38 eV without RPBE)"}, "reaction_energy_eV": {"rev-vdW-DF2": 0.65, "r²SCAN+rVV10": 0.75, "optB88-vdW": 0.7, "RPBE": 0.97, "range": "0.32 eV, 42% of their mean size (0.10 eV without RPBE)", "signs": "agree"}, "rates": {"about": "By transition-state theory, at kT/h over the highest in free energy of the top and the two sides, with no tunnelling, diffusion or count of equivalent paths. Where two fragments meet, a constant is per site, and is to be multiplied by both coverages. The adsorbate's atoms vibrate harmonically on a rigid slab, with imaginary modes and those under 50 cm⁻¹ raised to that, which understates the entropy of what is loosely bound.", "°C": [200, 300, 400], "forward": {"rev-vdW-DF2_zero_point_change_to_the_top_eV": -0.02, "rev-vdW-DF2_prefactor_over_the_top_at_300_°C_per_s": "1.5e+13", "log10_rate_constant_per_s": {"rev-vdW-DF2": [-2.3, 0.4, 2.4], "r²SCAN+rVV10": [-4.8, -1.6, 0.6], "optB88-vdW": [-0.8, 1.7, 3.5], "RPBE": [-4.3, -1.2, 1.0], "range": [4.0, 3.3, 2.9], "range_without_RPBE": [4.0, 3.3, 2.9]}}, "backward": {"rev-vdW-DF2_zero_point_change_to_the_top_eV": -0.01, "rev-vdW-DF2_prefactor_over_the_top_at_300_°C_per_s": "1.6e+13", "log10_rate_constant_per_s": {"rev-vdW-DF2": [4.5, 6.0, 7.1], "r²SCAN+rVV10": [3.1, 4.9, 6.1], "optB88-vdW": [6.5, 7.7, 8.6], "RPBE": [6.0, 7.3, 8.2], "range": [3.4, 2.8, 2.5], "range_without_RPBE": [3.4, 2.8, 2.5]}}}, "in_rev-vdW-DF2": {"apart": {"Ru(cyclo[C(CH2CH2)CHCHCHCH])*": "Ru to 2 Al and 2 Ru; C to 2 Ru; H to 1 Ru (×2); C to 1 Ru", "Ru*": "Ru to 2 Al and 2 Ru", "cyclo[C(CH2CH2)CHCHCHCH]*": "C to 2 Ru; H to 1 Ru; C to 1 Al and 1 Ru (×2); C to 1 Ru (×3)"}, "along_the_path": {"before": {"eV_against_the_top_on_the_structures_mesh": -0.23, "parting_Ru1–C15_Å": 2.35, "bonded": "Ru to 1 Al and 2 Ru; C to 1 Ru (×2); C to 1 Al"}, "top": {"eV_against_the_top_on_the_structures_mesh": 0.0, "parting_Ru1–C15_Å": 2.96, "bonded": "Ru to 2 Al and 2 Ru; C to 1 Ru (×2); C to 1 Al and 1 Ru"}, "after": {"eV_against_the_top_on_the_structures_mesh": -0.32, "parting_Ru1–C15_Å": 3.62, "bonded": "Ru to 2 Al and 2 Ru; C to 1 Ru (×4)"}}, "at_the_top": {"bonds_to_the_slab_Å": {"Ru1–Ru(s)": [2.31, 2.38], "Ru1–Al(s)": [2.5, 2.71], "C2–Ru(s)": [2.17], "C9–Ru(s)": [2.45], "C9–Al(s)": [2.46], "C11–Ru(s)": [2.24]}, "own_bonds_Å": {"C2–C5": 1.53, "C5–C8": 1.49, "C8–C9": 1.43, "C9–C11": 1.47, "C11–C13": 1.44, "C8–C15": 1.43, "C13–C15": 1.41}, "bader_charge_e": -1.39, "bader_charges_e": {"Ru1": -0.69, "C2": -0.18, "C5": 0.06, "C8": -0.07, "C9": -0.28, "C11": -0.14, "C13": -0.07, "C15": -0.1}, "work_function_eV": {"clean": 4.91, "with_it": 4.18}, "d_band_centre_of_the_bonded_atoms_when_clean_eV": -0.83, "largest_move_of_a_slab_atom_Å": 0.27, "wavenumbers_cm-1": "36 72 90 111 137 143 171 187 205 256 348 383 405 555 562 580 645 697 727 801 821 840 856 897 920 969 1015 1029 1043 1077 1127 1181 1219 1276 1299 1324 1378 1382 1406 1433 2649 2848 2892 2908 2949 3025 3052 3114", "structure_Å": "Ru1 0.00 0.00 1.55; C2 -2.56 -3.84 2.20; H3 -1.55 -3.59 2.56; H4 -2.76 -4.88 2.49; C5 -3.59 -2.95 2.90; H6 -4.61 -3.28 2.65; H7 -3.49 -3.10 4.00; C8 -3.49 -1.48 2.66; C9 -4.53 -0.67 2.10; H10 -5.61 -1.00 2.14; C11 -4.13 0.74 2.22; H12 -4.85 1.52 2.46; C13 -2.84 0.73 2.86; H14 -2.32 1.62 3.19; C15 -2.45 -0.61 3.10; H16 -1.57 -0.93 3.66; Al(s) -1.56 1.24 0.03; Al(s) 1.95 -1.23 0.12; Ru(s) -0.79 -1.46 -0.06; Ru(s) 1.14 1.33 -0.06; Ru(s) -2.32 -3.62 0.06; Al(s) -3.34 -1.22 0.01; Ru(s) -5.84 -1.23 0.10; Ru(s) -4.09 1.30 0.06"}}, "doubts": ["Some of these results are doubtful; see the notes after them."], "notes_on_the_results": {"doubts": ["On a rigid slab the saddle has no imaginary mode, so its lowest one is left out of the rates."]}, "run_times": ["a search for a fragment's poses with the learned potential PET-MAD (80 atoms): 514 s on 16 vCPUs (AMD EPYC).", "a search for a step's saddles with the learned potential PET-MAD (80 atoms): 2,559 s on 16 vCPUs (Intel Xeon).", "rev-vdW-DF2 search for a saddle and its ends in our DFT code, with the learned potential PET-MAD choosing the steps (80 atoms): 642 s on 16 vCPUs (AMD EPYC).", "rev-vdW-DF2 relaxation of a slab in our DFT code (64 atoms): 22 s on 16 vCPUs (AMD EPYC).", "rev-vdW-DF2 single point on a slab in our DFT code, with a search for lower electronic states, 3 runs (64 to 80 atoms): 15 to 615 s each on 16 vCPUs (AMD EPYC, Intel Xeon).", "r²SCAN+rVV10 single point on a slab in our DFT code, with a search for lower electronic states, 2 runs (64 to 80 atoms): 140 to 202 s each on 16 vCPUs (AMD EPYC, Intel Xeon).", "optB88-vdW single point on a slab in our DFT code, with a search for lower electronic states, 2 runs (64 to 80 atoms): 29 to 57 s each on 16 vCPUs (AMD EPYC).", "RPBE single point on a slab in our DFT code, with a search for lower electronic states, 2 runs (64 to 80 atoms): 24 to 41 s each on 16 vCPUs (AMD EPYC, Intel Xeon).", "searches for saddles and their ends with a learned potential, and not DFT (80 atoms): 8 s on one shared H100.", "rev-vdW-DF2 force constants of an adsorbate by finite differences in our DFT code, 3 runs (80 atoms): 474 to 828 s each on 16 vCPUs (Intel Xeon)."]}